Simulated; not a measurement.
{"step": "Mo(PF3)6* → Mo(PF3)5* + PF3*", "covered_by": "N*, 8 in the cell, or 4.6 a nm²", "face": "Mo(110)", "about": "Part of a network of reactions for the thermal atomic layer deposition of Mo on itself. The slab was cut from the crystal at rev-vdW-DF2's lattice (a = 3.149 Å), and is 6.7 Å thick, with its lowest 50% of atoms held. In rev-vdW-DF2's tests of this slab with Cl, CO and an adatom, a finer k-mesh than the energies' moved an energy of adsorption by up to 0.03 eV (1.5%), a wider cell (where the site was the same) by 0.02 eV (0.8%), and more held layers by 0.02 eV (0.9%), where the percentages are of those energies' mean size. ", "method": "Plane-wave PAW DFT in our DFT code. rev-vdW-DF2 made the structures and vibrations, from starts that learned potentials proposed, and r²SCAN+rVV10, optB88-vdW and RPBE are single points on those structures. optB88-vdW is close kin to rev-vdW-DF2, so their agreement shows little. RPBE has no dispersion, so it binds large fragments too weakly, to the slab and to each other. A star marks what is adsorbed. Energies are electronic, with no zero-point energy unless they say so. PET-MAD ran with D3 dispersion. The slab is Mo100, with its lowest 50 atoms held, in a cell of 1.75 nm² by 30 Å, with a dipole correction. Its k-mesh is 2×2 shifted for structures and 3×3 for energies, which are extrapolated from a Gaussian smearing of 0.2 eV. Each energy had a search for lower electronic states. rev-vdW-DF2's also tested for a magnet, and the other methods have spin only where it found one. In a bond or a structure the slab's atoms are marked (s) and the layer's (l), and z is from the slab's highest atom under the layer alone. Atoms count as bonded within 1.22 times the sum of their covalent radii plus 0.1 Å, and hollows of different stacking aren't told apart. Wavenumbers are with the slab held still, so by the reduced mass the stretch of a bond to one of its atoms is too low, by up to about half where that atom is much the lighter. The layer is held still too, so the stretch of a heavy atom's bond to one of its light atoms can be several times too low. The layer's copies are spectators, and whatever the equation names is added to them. Every structure has that same count, which stay whole on the slab but are arranged anew, and its energy is taken against the layer alone, as its own search arranged it, which needn't be the lowest way. What is added can squeeze the spectators into the rest of a small cell, which can cost more than on a wide face at this coverage. Only a metal atom that is added, bare or in a complex, may bond to spectators, and not if one of its ligands is their like. Any other bond to one counts as another species, and so as another step. Whether such a layer would form, or last at a process's temperature, isn't tested here. Each reactant and product is at its lowest found, in a cell of its own with the whole layer. But Mo(PF3)6* was sought by landing the free molecule, so a lower form may lie behind a barrier. A path may pass through such a form, and the values still count from the given one.", "the_layer_alone_in_rev-vdW-DF2": {"copies_by_their_bonds": {"N to 3 Mo": 5, "N to 4 Mo": 3}}, "search": "The learned potential PET-MAD began 36 scans and 80 guesses with the bonds half made, tried tops in 144 further arrangements of the spectators, and refined the lowest. DFT tried 2 of its lowest paths, and a lower one may exist. Moves between sites, of the spectators too, are taken to be faster than the step.", "known_errors": ["Against 15 barriers of small molecules on Ru, Rh, Ir and NiAl, derived from measurements (three are those of functionals that match molecular beams, one of them RPBE), the mean absolute error was 0.41 eV (46% of the mean size) in rev-vdW-DF2, 0.50 (55%) in r²SCAN+rVV10, 0.35 (39%) in optB88-vdW and 0.16 (18%) in RPBE. On average rev-vdW-DF2 put the 7 from the gas 0.56 eV (77%) too low, the 5 splittings on the surface 0.29 eV (31%) too low and the 3 recombinations 0.28 eV (22%) too high. In rev-vdW-DF2, 29 differences between them of over 0.2 eV (0.87 on average) were 58% off, and 86% had the right sign. So rev-vdW-DF2 missed our pass mark (0.2 eV and 25%, with differences under 50% off and 85% right in sign). RPBE met it. Trends between faces are barely tested. No measured case had a halogen, a precursor or a large ligand, or was on Mo or a silicide.", "In all 26 whole reactions that were checked against tabulated enthalpies (of metal halides, carbonyls and RuO₄), all four methods put the way from the gaseous precursor to the film too far uphill, by a mean 1.6 to 1.9 eV a molecule (47% to 57% of the mean size). Their spread doesn't show this error, and how it's shared among the steps is unknown.", "That check is of clean faces. Among spectators only two values were checked, water's binding among O on Ru and CO's barrier to burning among O on Rh (with 0.44 of a layer, against the measured 0.5), and the mean absolute error was 0.18 eV (20% of the mean size) in rev-vdW-DF2, 0.33 (37%) in r²SCAN+rVV10, 0.18 (21%) in optB88-vdW and 0.27 (30%) in RPBE. These are too few for a pass.", "A lower arrangement may exist. A fragment that is no step's reactant has seldom had such a start.", "Of 161 random states and tops on covered faces, a search twice as long from another seed found one lower by over 0.1 eV for 29 (18%), by 1.12 eV at most, and only a higher one for 25. It found one for 1 of the 2 that had none.", "In 14 random cases with no spin in the narrower cells, VASP's r²SCAN+rVV10 gave the saddles' heights over their two ends within 0.008 eV of this program's on average (1.0% of their mean size), and 0.04 eV at worst."], "outcome": "On the lowest proposed path DFT couldn't converge this step's saddle, so the barrier is only an estimate, which may be too high or too low. The top is no stationary point: DFT relaxed it with its reacting coordinates held where PET-MAD's path was highest, and with springs on any other bond within the adsorbate that was about to part. Its distances from the slab were held too, as a first relaxation slid away from that point or was otherwise unsound. ", "reaction_energy_eV": {"covered": {"rev-vdW-DF2": -2.07, "r²SCAN+rVV10": -2.7, "optB88-vdW": -1.84, "RPBE": 0.3, "range": "3.00 eV, 174% of their mean size (0.86 eV without RPBE)", "signs": "differ, but only by RPBE's"}}, "in_rev-vdW-DF2": {"apart": {"Mo(PF3)6*": "it lies clear of the slab", "Mo(PF3)5*": "Mo to 3 Mo; F to 1 Mo (×6); P to 2 Mo (×2)", "PF3*": "P to 1 Mo"}, "at_the_top": {"bonds_to_the_slab_Å": "none, and the nearest contact is 2.62 Å", "own_bonds_Å": {"Mo1–P3": 2.23, "F2–P3": 1.58, "P3–F4": 1.59, "P3–F5": 1.58, "Mo1–P7": 2.33, "F6–P7": 1.58, "P7–F8": 1.58, "P7–F9": 1.62, "F10–P11": 1.6, "P11–F12": 1.62, "P11–F13": 1.58, "Mo1–P15": 2.37, "F14–P15": 1.57, "P15–F16": 1.57, "P15–F17": 1.59, "Mo1–P19": 2.33, "F18–P19": 1.6, "P19–F20": 1.57, "P19–F21": 1.58, "Mo1–P23": 2.37, "F22–P23": 1.58, "P23–F24": 1.59, "P23–F25": 1.57}, "bader_charge_e": -0.35, "bader_charges_e": {"Mo1": 0.64, "F2": -0.79, "P3": 2.22, "F4": -0.79, "F5": -0.79, "F6": -0.81, "P7": 2.18, "F8": -0.78, "F9": -0.83, "F10": -0.79, "P11": 2.26, "F12": -0.81, "F13": -0.8, "F14": -0.78, "P15": 2.25, "F16": -0.78, "F17": -0.79, "F18": -0.82, "P19": 2.22, "F20": -0.79, "F21": -0.81, "F22": -0.79, "P23": 2.25, "F24": -0.8, "F25": -0.78}, "work_function_eV": {"the_layer_alone": 5.08, "with_it": 5.32}, "wavenumbers_cm-1": "64i 6i 14 14 19 23 30 31 34 48 51 58 65 67 71 78 80 81 89 92 96 101 102 115 164 170 170 190 194 204 206 207 213 220 224 224 301 308 311 321 331 340 344 353 357 359 362 375 387 391 401 449 463 469 479 489 515 672 705 727 757 772 784 786 796 807 811 814 819 823 831 836 857 864 896", "to_the_nearest_spectators_Å": ["F18–N(l) 2.94", "F13–N(l) 2.95", "F12–N(l) 2.97"]}}, "notes": ["Some of the clean face's values are from a cell of another width.", "The clean face's top is no saddle.", "In RPBE the reactant lies above the free molecule at this structure, so barriers and rates from that state mean little there."], "doubts": ["Some of these results are doubtful; see the notes after them."], "notes_on_the_results": {"doubts": ["In rev-vdW-DF2 1 of 4 starts of Mo(PF3)5* didn't stay as they were. The lowest of those became Mo(PF3)4* + PF3*, 0.08 eV above the given state, which may be short-lived."]}, "run_times": ["a search for a fragment's layers with the learned potential PET-MAD (137 atoms): 4,764 s on 16 vCPUs (AMD EPYC).", "anneals by molecular dynamics, and relaxations with a learned potential, and not DFT (108 atoms): 106 s on one shared H100.", "relaxations with a learned potential, and not DFT (108 atoms): 1 s on one shared H100.", "rev-vdW-DF2 relaxation of a slab in our DFT code, 5 runs (108 atoms): 110 to 517 s each on 16 vCPUs (AMD EPYC, Intel Xeon).", "rev-vdW-DF2 single point on a slab in our DFT code, with a search for lower electronic states, 2 runs (108 atoms): 68 to 576 s each on 16 vCPUs (AMD EPYC, Intel Xeon).", "a search for a fragment's poses with the learned potential PET-MAD (125 atoms): 867 s on 16 vCPUs (AMD EPYC).", "a search for a step's saddles with the learned potential PET-MAD, 2 runs (125 to 133 atoms): 6,509 to 7,752 s each on 16 vCPUs (AMD EPYC).", "a search for a fragment's poses among spectators with the learned potential PET-MAD (133 atoms): 646 s on 16 vCPUs (AMD EPYC).", "rev-vdW-DF2 search for a saddle and its ends in our DFT code, with the learned potential PET-MAD choosing the steps (133 atoms): 18,316 s on 16 vCPUs (Intel Xeon).", "a run of our DFT code that needed more memory, 2 runs (108 to 133 atoms): 260 to 270 s each on 16 vCPUs (Intel Xeon).", "rev-vdW-DF2 single point on a slab in our DFT code, with a search for lower electronic states, 2 runs (108 to 133 atoms): 268 to 334 s each on 32 vCPUs (AMD EPYC).", "r²SCAN+rVV10 single point on a slab in our DFT code, with a search for lower electronic states, 2 runs (108 to 133 atoms): 569 to 684 s each on 16 vCPUs (AMD EPYC, Intel Xeon).", "optB88-vdW single point on a slab in our DFT code, with a search for lower electronic states, 2 runs (108 to 133 atoms): 113 to 452 s each on 16 vCPUs (AMD EPYC, Intel Xeon).", "RPBE single point on a slab in our DFT code, with a search for lower electronic states, 2 runs (108 to 133 atoms): 242 to 270 s each on 16 vCPUs (Intel Xeon).", "rev-vdW-DF2 relaxation of a held top in our DFT code, with the learned potential PET-MAD choosing the steps (133 atoms): 359 s on 16 vCPUs (AMD EPYC).", "rev-vdW-DF2 force constants of an adsorbate by finite differences in our DFT code, 5 runs (133 atoms): 1,502 to 2,561 s each on 16 vCPUs (AMD EPYC, Intel Xeon)."]}